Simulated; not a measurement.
{"formula": "CrCoRh2", "space_group": "Pmmm", "property": "magnetic ground state among collinear orders", "method": {"name": "r²SCAN", "program": "dft", "known_error": "On metals of V to Ni other than oxides and halides in our tests, it told rightly whether a magnet has a net moment or is an antiferromagnet in 82 of 96, made strong magnets' net moments 14% too large on average, and gave moments to 13 of 22 that have no magnetic order. Its competing phases and elements may have used any of our builds. Put on one zero, their energies agreed within 0.13 meV per atom in nine of ten, but about one magnetic run in fifty ended in another state."}, "notes": ["The moments are spins alone, and a site's is that within a sphere whose radius is about 0.4 of its atom's shortest bond.", "r²SCAN puts the magnetic metals Cr, Fe and Co too low in energy beside many of their compounds, so one that has been made can seem unstable, most of all where that element is among its competing phases.", "Plain r²SCAN's moments in the antiferromagnetic metals that we tested were about right where the measured ones are large, but 1 to 2 μB too high where those are about 2 μB or less. Plain r²SCAN also gives moments, small or large, to many metals that have no magnetic order."], "caution": "Some of these results are doubtful; see the notes after them.", "values": {"magnetic_order": "antiferromagnetic", "kind_of_order_is_decided_in_this_method": true, "net_moment_μB_per_formula_unit": 0.0, "site_moments_μB": {"Cr": [2.64, -2.64], "Co": [2.19, -2.19]}, "list_of_orders": [{"order": "the ground state's order (spins opposed in all of the Co–Cr pairs at 2.69 Å, all of the Cr–Cr pairs at 2.72 Å, all of the Co–Co pairs at 2.72 Å and all of the Cr–Cr pairs at 3.54 Å)", "energy_meV_per_magnetic_atom": -162}, {"order": "Co opposed to Cr (spins opposed in all of the Co–Cr pairs at 2.69 Å, none of the Cr–Cr pairs at 2.72 Å, none of the Co–Co pairs at 2.72 Å and none of the Cr–Cr pairs at 3.54 Å)", "energy_meV_per_magnetic_atom": -129}, {"order": "spins opposed in all of the Co–Cr pairs at 2.69 Å, all of the Cr–Cr pairs at 2.72 Å, all of the Co–Co pairs at 2.72 Å and none of the Cr–Cr pairs at 3.54 Å", "energy_meV_per_magnetic_atom": -118}, {"order": "parallel spins", "energy_meV_per_magnetic_atom": 0}]}, "structure": {"cell": {"a": 2.735, "b": 3.533, "c": 5.423}, "sites": [["Cr", "1a", 0, 0, 0], ["Co", "1c", 0, 0, 0.5], ["Rh", "2t", 0.5, 0.5, 0.2523]], "relaxed_in": "r²SCAN", "starting_structure": "a calculated one from the Alexandria database"}, "ground_state": {"method": "r²SCAN", "program": "dft", "energy_above_hull_meV_per_atom": 62}, "notes_on_the_results": {"notes": ["By their coarse meshes of k-points, the list's energies can be several meV off.", "Spins are opposed in all of the Co–Cr pairs at 2.71 Å and in all of the Co–Co pairs at 2.73 Å. The spins form alternating (112) layers, 1.7 Å apart.", "This is the lowest state found from 14 collinear starts. The list's distances and energies, per Cr or Co atom, are from rougher runs with fewer k-points, on the structure relaxed from parallel spins. With the two compared states relaxed and with the full k-points, this state lies 162 meV per Cr or Co atom below parallel spins. The list leaves out further states, from −118 up."]}}